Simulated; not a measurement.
{"molecule": "PN", "what": "The cross section and rate for the ionisation of phosphorus mononitride by electrons, with its polarisability, in the gas", "formula": "NP", "smiles": "P#N", "about": "Each species is calculated as one molecule in vacuum, in its lowest form found. Molecules are chosen to fill series, and some have never been made.", "series": ["The ions of diatomic nitrides, in the gas"], "method": {"structure": "The lowest form found of the neutral, a singlet, from starts that the learned potential OrbMol-v2 proposed. It was relaxed in ωB97X-D3(BJ), in PySCF.", "cross_section": "The binary-encounter-Bethe (BEB) model of Kim and Rudd (Phys. Rev. A 50, 3954), a formula with no fitted constant, on the binding and kinetic energies of Hartree–Fock orbitals from PySCF 2.15.1. Those are in def2-TZVP. The level with the largest share (92%) of the orbital that ωB97X-D3(BJ)'s ion lacks is moved to ωB97M-V's vertical ionisation energy, as is any that lies above that, and the others keep Hartree–Fock's energies, which are often too deep. The rates depend strongly on those levels, so they're rougher than the peak. It's the total over all the ions that a collision gives, but leaves out excitation followed by autoionisation. Orbitals of like energies are listed together. Atoms beyond Ne have that basis uncontracted, and SBKJC core potentials, after Huo and Kim (Chem. Phys. Lett. 319, 576). Ionisation from those cores is left out.", "on_G₀W₀'s_levels": "The same sum, on ωB97X-D3(BJ)'s orbitals in that basis, with their binding energies from PySCF's G₀W₀ (density-fitted, by analytic continuation), and with no level moved. Each estimates a band of the photoelectron spectrum, without spin–orbit coupling, though beyond about 20 eV a real band often breaks up into satellites. Levels that DFT puts deeper than 40 eV only keep DFT's energies, and are marked so. A level's make-up is Löwdin's, in the free atoms' orbitals.", "dipole_and_polarisability": "ωB97M-V without its VV10 term, in PySCF, with all electrons in x2c-TZVPPall and diffuse functions. The polarisability is the electronic part alone, from the dipole in small static fields."}, "checks_against_measurements": ["On 13 measured peak cross sections of main-group molecules (etchants, CO2 and halides of Si, Ga, Ge and Sn), BEB on Hartree–Fock's levels is off by a mean of 1.54 Å² (20.6%), and it misses the limits that were set beforehand (20% in values, 50% in their differences, and 85% of those with the right sign). Its mean signed error is -9.8%, and its largest is 3.71 Å². Its differences between related molecules are 38% off, and 10 of the 11 that are clearly not zero have the right sign. On those 13, BEB on G₀W₀'s levels is off by 22.7%, and misses the limits too. On 7 more (alcohols, oxides of nitrogen and C2H2), which are too few to judge, the two are off by 12.5% and 20.6%, or 16.1% and 19.5% with a rough value for SiMe4.", "The rates, and the cross sections away from the peak, aren't checked.", "On 240 measured photoelectron bands up to 20 eV, of 50 small closed-shell molecules with no metal (matched in order), G₀W₀ is off by a mean of 0.24 eV (1.6%) and at most 1.0 eV, which passes the limit of 3% that was set beforehand. On 58 measured first bands of closed shells, many with heavy atoms, G₀W₀ is off by a mean of 0.15 eV (1.3%) and at most 0.5 eV, which passes the limit of 3% that was set beforehand. Radicals' aren't checked.", "On 16 measured polarisabilities (of hydrides, halides, three metallocenes and OsO4), ωB97M-V is off by a mean of 0.31 Å³ (3.6%), which passes the limit of 6% that was set beforehand, as do its trends. Its mean signed error is -2.2%, and its largest is 0.93 Å³. Its differences between related molecules are 11% off, and 23 of the 23 that are clearly not zero have the right sign."], "doubts": ["Some of these results are doubtful; see the notes after them."], "vertical_ionisation_energy_eV": {"ωB97M-V": 11.86, "PBE0-D3(BJ)": 11.77, "r²SCAN-D4": 11.73, "B2GP-PLYP-D3(BJ)": 12.06, "CCSD(T)": 11.85}, "Hartree–Fock_orbitals_[binding_eV,kinetic_eV,electrons]": [[12.1, 28.2, 4], [13.2, 37.3, 2, "moved to the ionisation energy"], [18.0, 28.8, 2], [31.1, 46.2, 2], [424.7, 602.4, 2]], "BEB_cross_section_Å²": {"12 eV": 0.0106, "15 eV": 0.778, "20 eV": 1.97, "30 eV": 3.56, "50 eV": 4.75, "70 eV": 4.95, "100 eV": 4.76, "200 eV": 3.7, "500 eV": 2.14, "1000 eV": 1.28}, "its_peak": {"eV": 70, "Å²": 4.95}, "BEB_rate_coefficient_for_Maxwellian_electrons_m³_per_s": {"kT = 2 eV": {"value": 9.4e-17, "with_the_methods'_highest_and_lowest_ionisation_energies": [9.1e-17, 9.7e-17]}, "kT = 3 eV": {"value": 9.3e-16, "with_the_methods'_highest_and_lowest_ionisation_energies": [9.1e-16, 9.5e-16]}, "kT = 5 eV": {"value": 6.7e-15, "with_the_methods'_highest_and_lowest_ionisation_energies": [6.6e-15, 6.8e-15]}, "kT = 10 eV": {"value": 3.6e-14, "with_the_methods'_highest_and_lowest_ionisation_energies": [3.5e-14, 3.6e-14]}}, "on_G₀W₀'s_levels": {"G₀W₀_levels_[binding_eV,kinetic_eV,electrons,make-up]": [[12.0, 41.1, 2, "61% N 2p"], [12.3, 29.7, 4, "56% N 2p, 41% P 3p"], [16.7, 27.0, 2, "51% P 3s"], [26.3, 45.6, 2, "56% N 2s, 24% P 3s"], [392.9, 601.5, 2, "100% N 1s", "DFT's"]], "BEB_cross_section_Å²": {"15 eV": 0.685, "20 eV": 1.89, "30 eV": 3.51, "50 eV": 4.77, "70 eV": 4.99, "100 eV": 4.81, "200 eV": 3.76, "500 eV": 2.18, "1000 eV": 1.31}, "its_peak": {"eV": 71, "Å²": 4.99}, "BEB_rate_coefficient_for_Maxwellian_electrons_m³_per_s": {"kT = 2 eV": 8.3e-17, "kT = 3 eV": 8.6e-16, "kT = 5 eV": 6.3e-15, "kT = 10 eV": 3.5e-14}, "agreement": "Its first level, at 12.00 eV, is 1% above ωB97M-V's vertical ionisation energy. Its peak is 1% above that on Hartree–Fock's levels, and its rate at kT = 3 eV is 8% below theirs."}, "in_ωB97M-V": {"dipole_moment_D": 3.06, "mean_polarisability_Å³": 4.19}, "atoms_in_ωB97X-D3(BJ)_Å": "P 0.000 0.000 0.000; N -1.456 -0.218 0.064", "notes_on_the_results": {"doubts": ["In the reference determinant of B2GP-PLYP-D3(BJ), PN⁺ at the neutral's structure is a mixture of spins (⟨S²⟩ is 0.97, against 0.75 for a pure doublet), which makes B2GP-PLYP-D3(BJ) less sure."]}, "run_times": ["ωB97X-D3(BJ) relaxations of a neutral species, with its vibrations, and its single points in four functionals and with spin–orbit coupling, and its ions at that structure, its Hartree–Fock orbitals and its dipole in small fields, in PySCF (2 atoms): 47 s on 4 vCPUs (AMD EPYC).", "ωB97X-D3(BJ) single points of a neutral and its cation, with the neutral's Hartree–Fock orbitals and G0W0 levels, in PySCF (2 atoms): 13 s on 4 vCPUs (AMD EPYC)."]}